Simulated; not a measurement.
{"formula": "Ta3Fe", "space_group": "Pm-3n", "property": "optical response and colour of a metal", "method": {"name": "r²SCAN", "program": "dft", "known_error": "In our tests on 21 metals, its reflectance near 633 nm missed the measured one by 4 percentage points in the median, but by 19 to 28 in copper, TiN and AuAl₂, and in an earlier test by 38 in VN."}, "notes": ["The spectrum is that of independent particles, without local fields or spin–orbit coupling. The free electrons' damping isn't calculated, but taken as 0.1 eV. The transitions between bands are smeared by 0.1 eV, and their lifetimes, which would smooth peaks and dips, are left out.", "A reflectance is a flat surface's at normal incidence, and the colour is that of its mirror reflection in daylight. They and ε are means over polarisations. The film is free-standing and has that mean ε, and the sunlight is AM1.5G. The sphere is far smaller than the wavelength, and a value for a range is a mean over photon energy.", "These are the figures of the magnetic order that is given, and can change much with that order. The plasma energy and colour can be far off if the moments are false.", "The lowest plasmon is taken as the first energy at which ε₁ rises through zero with an ε₂ under 2, or under 5 if that zero is sharp. The strongest peak of energy loss can lie far higher. Over 8 eV ε₁ often grazes zero, so the plasmon can be many eV wide, and another zero could have counted. Its energy hasn't been tested against measurement.", "The remaining notes are on the crystal's structure and ground state.", "r²SCAN puts the magnetic metals Cr, Fe and Co too low in energy beside many of their compounds, so one that has been made can seem unstable, most of all where that element is among its competing phases.", "r²SCAN can give a metal moments that are too large, or that the real one lacks, and can choose the wrong order."], "caution": "The crystal's structure or ground state is in some doubt; see the notes after the results.", "structure": {"cell": {"a": 5.088}, "sites": [["Ta", "6c", 0.25, 0, 0.5], ["Fe", "2a", 0, 0, 0]], "relaxed_in": "r²SCAN", "starting_structure": "a calculated one from the Alexandria database"}, "values": {"unscreened_plasma_energy_of_free_electrons_eV": 2.0, "lowest_plasmon_eV": 21.17, "interband_onset_eV": null, "reflectance_percent": {"450 nm": 64, "550 nm": 66, "633 nm": 69, "650 nm": 69}, "permittivity_at_633_nm": {"ε1": -12, "ε2": 36}, "interband_ε2": {"0.5 eV": 90, "0.75 eV": 89, "1 eV": 68, "1.25 eV": 54, "1.5 eV": 54, "2 eV": 34, "3 eV": 16, "5 eV": 8.6}, "plasmonic_quality_−ε1/ε2_at_633_nm": 0.34, "colour_CIELAB": {"L*": 85, "a*": 1, "b*": 2, "C*": 3}, "sunlight_absorbed_by_an_opaque_piece_percent": 33, "daylight_through_a_10_nm_film_percent": 14, "absorption_of_a_small_sphere_in_water_um2_per_um3": {"400 to 700 nm": 11, "700 to 1350 nm": 2.6}, "mean_interband_ε2_from_800_to_2500_nm": 69}, "ground_state": {"method": "r²SCAN", "program": "dft", "energy_above_hull_meV_per_atom": 65, "magnetic_order": "antiferromagnetic"}, "notes_on_the_results": {"notes": ["The mean ε₁ first rises through zero at 0.29 eV, but with an ε₂ of 185 that is too damped to count as a plasmon. The lowest zero that is sharp, or has little loss, is the plasmon at 21.17 eV.", "Up to 8 eV, the mean ε₂ of the transitions between bands has a local peak of 11 at 5.6 eV. It is already over 1 at 0.3 eV, the lowest energy that is looked at, so no onset is given. A clear window, in which it stays under 1 just above the plasmon, is looked for only where the plasmon lies under 5 eV.", "The absorption of a small sphere of it in water has no strong, clear peak between 0.5 and 5 eV, but rises to 51 μm² per μm³ by 5 eV. The sphere's plasmon needs ε₁ near −3.5 and a small ε₂.", "The remaining notes are on the crystal's structure and ground state.", "Another structure of this formula, one from Alexandria in space group P4/mmm, lies 21 meV per atom below the crystal."]}, "run_times": {"this_property": ["r²SCAN single point with independent-particle optics (16 atoms, 7×7×7 k-mesh, 270 bands, k·p interpolation between the k-points, spin-polarised): 70 s on 16 vCPUs (AMD EPYC)."]}}